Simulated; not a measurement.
{"pair": "P–Nb", "atomic_numbers": [15, 41], "series": ["Short-range repulsion between P and another atom", "Short-range repulsion between Nb and another atom"], "about": "The energy of two neutral atoms as they're pushed together, over that of the separate atoms in the same method. It sets how an ion scatters and slows in plasma etching, sputtering and implantation. Each value is that of the lowest electronic state found with the nuclei at rest. A real collision can be too fast to stay in that state, and can eject electrons, and in a solid the neighbours change the last few eV.", "method": "All-electron calculations in PySCF, spin-unrestricted, with scalar relativity (spin-free X2C), Gaussian nuclei, density fitting and no spin–orbit coupling. The basis is Dyall's uncontracted all-electron triple-zeta one, to which we added even-tempered diffuse functions, and d and f functions in its gaps. It has no counterpoise correction. Of the functionals, r²SCAN is the main one, and only ωB97M-V has a term for dispersion.", "search": "At each distance r²SCAN searched the spins and the numbers of filled σ, π, δ and φ orbitals, in the like double-zeta basis, with real orbitals and the symmetry C2v. It moved one electron at a time, tried the neighbouring distances' configurations and orbitals, and tried opposite spins on the two atoms. The other methods ranked up to twelve of its configurations within 2 eV of its lowest, in that basis. Its own lowest few and each of theirs were then run in the triple-zeta basis, where each method gives its lowest. They all start from r²SCAN's orbitals, so they can miss a state that it puts higher or lacks, as where Hartree–Fock would part the two spins further, or slide into another of the same symmetry. No solution's stability was tested, so one may be a saddle point, and too high. For each free atom, up to eight within 2 eV were run in every method. A d-block atom was also run from every high-spin filling of its s and d orbitals, and of their hybrids. Under about 100 eV, Hartree–Fock then made a like search of its own for the pair, and gives the lower of its two results. MP2 and CCSD(T) weren't run on that search's states.", "correlated_methods": "CCSD(T) is unrestricted MP2 in the triple-zeta basis, plus the difference between CCSD(T) and MP2 in the double-zeta one, without its highest empty orbitals. For the pair it's the lowest over the configurations that are lowest in r²SCAN, ωB97M-V or MP2. A run with an amplitude over 0.6 has broken down, and isn't counted, for the pair or for an atom. CCSD(T) also needs the same Hartree–Fock determinant in both bases. So under 100 eV it isn't given where a jump in the difference between their MP2 correlation energies suggests otherwise, as at about 0.2% of points. MP2 and CCSD(T) correlate the outer 36 of the 56 electrons, and are given only at distances where a gap still lies between those and the rest. In MP2 tests of four heavy pairs that freeze shallow shells, that raised the repulsion by up to 4% at 20 to 110 eV, and by up to 16% at a few eV.", "formulas": "ZBL, Kr–C and Molière aren't calculations of this pair. They're the general screened Coulomb formulas that simulators of sputtering and implantation use, with the last two on Firsov's screening length, as in SDTrimSP's manual (Mutzke et al., report IPP 2019-02).", "numerical_checks": "A sample of 89 pairs was searched again, about twice as widely. Atoms with open d shells are the hardest to search, and there is one such atom in 39 of those pairs, and two in 14. Of the sample's 1845 distances, the second search was over 0.05 eV lower at 5 (at worst by 0.08 eV, for Mg–La at 2.2 Å, or 4% of its energy of 2.11 eV), and the first at 4 (at worst by 0.12 eV, for Br–Zr at 2 Å, or 7.1% of its energy of -1.67 eV). At 24 test geometries of 12 pairs, a much finer grid, exact integrals on the same density, and dropping fewer nearly dependent functions each moved r²SCAN's repulsion by at most 0.004 eV, and at most 0.7%.", "lab_check": "This sort of pair hasn't been checked against measurements, which we have only for pairs of noble gases. Pairs of noble gases missed our check against 26 curves of 14 pairs, which were fitted to the scattering of fast beams between 1954 and 1974, and mostly come from one review (Leonas, Sov. Phys. Usp. 15, 266 (1973)). At the middles of those curves, from 0.4 to 78 eV, r²SCAN's closest approach is off by a mean 5.4% (the mark was 5%, the signed mean is +3.7% and the worst 13%), CCSD(T)'s by 5.4% and the ZBL formula's by 9.7%. In its changes between pairs, of a mean 0.61 Å, r²SCAN is off by 21% (the mark was a third), with the right sign in 219 of the 222 over 0.1 Å.", "doubts": ["Some of these results are doubtful; see the notes after them."], "free_atoms_in_r²SCAN": {"P": {"spin": 3, "highest_filled_level_eV": -6.68}, "Nb": {"spin": 5, "highest_filled_level_eV": -3.63}}, "energies_eV": [{"distance_Å": 0.2, "r²SCAN": 11193.1, "LDA": 11172.3, "PBE0": 11189.0, "ωB97M-V": 11193.4, "Hartree–Fock": 11207.0, "ZBL": 11049.8, "Kr–C": 10939.7, "Molière": 10622.8}, {"distance_Å": 0.25, "r²SCAN": 6853.8, "LDA": 6837.4, "PBE0": 6850.7, "ωB97M-V": 6854.0, "Hartree–Fock": 6863.6, "MP2": 6855.8, "CCSD(T)": 6857.0, "ZBL": 6821.8, "Kr–C": 6817.2, "Molière": 6762.0}, {"distance_Å": 0.3, "r²SCAN": 4478.6, "LDA": 4464.5, "PBE0": 4476.1, "ωB97M-V": 4478.8, "Hartree–Fock": 4487.2, "MP2": 4479.8, "CCSD(T)": 4480.9, "ZBL": 4457.1, "Kr–C": 4495.4, "Molière": 4596.8}, {"distance_Å": 0.35, "r²SCAN": 3101.2, "LDA": 3088.3, "PBE0": 3099.1, "ωB97M-V": 3101.4, "Hartree–Fock": 3110.2, "MP2": 3102.4, "CCSD(T)": 3103.5, "ZBL": 3037.1, "Kr–C": 3085.4, "Molière": 3271.2}, {"distance_Å": 0.4, "r²SCAN": 2237.0, "LDA": 2225.2, "PBE0": 2235.5, "ωB97M-V": 2237.3, "Hartree–Fock": 2247.6, "MP2": 2238.3, "CCSD(T)": 2239.7, "ZBL": 2138.7, "Kr–C": 2183.0, "Molière": 2405.2}, {"distance_Å": 0.45, "r²SCAN": 1613.7, "LDA": 1604.4, "PBE0": 1612.4, "ωB97M-V": 1613.8, "Hartree–Fock": 1622.3, "MP2": 1613.1, "CCSD(T)": 1614.6, "ZBL": 1546.4, "Kr–C": 1582.4, "Molière": 1810.9}, {"distance_Å": 0.5, "r²SCAN": 1173.1, "LDA": 1165.4, "PBE0": 1172.1, "ωB97M-V": 1173.0, "Hartree–Fock": 1179.9, "MP2": 1171.7, "CCSD(T)": 1173.1, "ZBL": 1142.8, "Kr–C": 1170.3, "Molière": 1387.8}, {"distance_Å": 0.6, "r²SCAN": 665.6, "LDA": 659.8, "PBE0": 665.1, "ωB97M-V": 665.6, "Hartree–Fock": 671.8, "MP2": 664.2, "CCSD(T)": 665.4, "ZBL": 656.9, "Kr–C": 672.0, "Molière": 846.1}, {"distance_Å": 0.7, "r²SCAN": 410.7, "LDA": 405.8, "PBE0": 410.4, "ωB97M-V": 410.6, "Hartree–Fock": 417.1, "MP2": 409.6, "CCSD(T)": 410.8, "ZBL": 397.8, "Kr–C": 406.0, "Molière": 533.7}, {"distance_Å": 0.8, "r²SCAN": 265.0, "LDA": 260.5, "PBE0": 264.7, "ωB97M-V": 264.7, "Hartree–Fock": 271.5, "MP2": 264.1, "CCSD(T)": 265.2, "ZBL": 250.4, "Kr–C": 254.9, "Molière": 344.4}, {"distance_Å": 0.9, "r²SCAN": 172.0, "LDA": 167.7, "PBE0": 171.5, "ωB97M-V": 171.5, "Hartree–Fock": 178.3, "MP2": 171.0, "CCSD(T)": 172.1, "ZBL": 162.4, "Kr–C": 164.9, "Molière": 226.1}, {"distance_Å": 1.0, "r²SCAN": 110.5, "LDA": 106.7, "PBE0": 110.1, "ωB97M-V": 109.9, "Hartree–Fock": 116.0, "MP2": 109.4, "CCSD(T)": 110.4, "ZBL": 107.9, "Kr–C": 109.2, "Molière": 150.3}, {"distance_Å": 1.1, "r²SCAN": 70.04, "LDA": 66.95, "PBE0": 69.79, "ωB97M-V": 69.77, "Hartree–Fock": 74.62, "MP2": 69.36, "CCSD(T)": 70.2, "ZBL": 73.13, "Kr–C": 73.55, "Molière": 100.9}, {"distance_Å": 1.2, "r²SCAN": 44.17, "LDA": 41.28, "PBE0": 44.0, "ωB97M-V": 43.68, "Hartree–Fock": 48.41, "MP2": 43.46, "CCSD(T)": 44.27, "ZBL": 50.48, "Kr–C": 50.25, "Molière": 68.36}, {"distance_Å": 1.3, "r²SCAN": 27.42, "LDA": 25.15, "PBE0": 27.37, "ωB97M-V": 27.15, "Hartree–Fock": 31.3, "MP2": 26.98, "CCSD(T)": 27.68, "ZBL": 35.4, "Kr–C": 34.71, "Molière": 46.62}, {"distance_Å": 1.4, "r²SCAN": 16.58, "LDA": 14.7, "PBE0": 16.57, "ωB97M-V": 16.42, "Hartree–Fock": 20.37, "MP2": 16.24, "CCSD(T)": 16.84, "ZBL": 25.2, "Kr–C": 24.19, "Molière": 31.98}, {"distance_Å": 1.5, "r²SCAN": 9.391, "LDA": 7.255, "PBE0": 9.176, "ωB97M-V": 8.861, "Hartree–Fock": 13.22, "MP2": 8.728, "CCSD(T)": 9.192, "ZBL": 18.18, "Kr–C": 16.97, "Molière": 22.06}, {"distance_Å": 1.6, "r²SCAN": 4.137, "LDA": 2.2, "PBE0": 4.029, "ωB97M-V": 3.794, "Hartree–Fock": 8.012, "MP2": 3.485, "CCSD(T)": 3.985, "ZBL": 13.28, "Kr–C": 11.98, "Molière": 15.28}, {"distance_Å": 1.8, "r²SCAN": -1.539, "LDA": -3.248, "PBE0": -1.518, "ωB97M-V": -1.621, "Hartree–Fock": 2.392, "MP2": -2.263, "CCSD(T)": -1.699, "ZBL": 7.327, "Kr–C": 6.054, "Molière": 7.413}, {"distance_Å": 2.0, "r²SCAN": -3.532, "LDA": -5.113, "PBE0": -3.428, "ωB97M-V": -3.424, "Hartree–Fock": 0.165, "MP2": -4.246, "CCSD(T)": -3.64, "ZBL": 4.203, "Kr–C": 3.104, "Molière": 3.642}], "closest_approach": {"about": "The turning point of a head-on collision with that energy in the centre-of-mass frame, by interpolating each method's energies.", "values": [{"energy_eV": 1, "distance_Å": {"r²SCAN": 1.686, "LDA": 1.631, "PBE0": 1.685, "ωB97M-V": 1.679, "Hartree–Fock": 1.883, "MP2": 1.665, "CCSD(T)": 1.681, "ZBL": 2.573, "Kr–C": 2.346, "Molière": 2.371}, "formulas'_errors_in_%_of_r²SCAN's_distance": {"ZBL": 52.5, "Kr–C": 39.1, "Molière": 40.6}, "of_the_methods_but_Hartree–Fock": {"spread_in_%_of_r²SCAN's_distance": 3.3, "against_ZBL": "all stop the atoms closer together"}}, {"energy_eV": 3, "distance_Å": {"r²SCAN": 1.628, "LDA": 1.581, "PBE0": 1.626, "ωB97M-V": 1.62, "Hartree–Fock": 1.77, "MP2": 1.612, "CCSD(T)": 1.624, "ZBL": 2.127, "Kr–C": 2.01, "Molière": 2.055}, "formulas'_errors_in_%_of_r²SCAN's_distance": {"ZBL": 30.7, "Kr–C": 23.5, "Molière": 26.2}, "of_the_methods_but_Hartree–Fock": {"spread_in_%_of_r²SCAN's_distance": 2.9, "against_ZBL": "all stop the atoms closer together"}}, {"energy_eV": 10, "distance_Å": {"r²SCAN": 1.49, "LDA": 1.459, "PBE0": 1.487, "ωB97M-V": 1.482, "Hartree–Fock": 1.558, "MP2": 1.48, "CCSD(T)": 1.487, "ZBL": 1.694, "Kr–C": 1.652, "Molière": 1.717}, "formulas'_errors_in_%_of_r²SCAN's_distance": {"ZBL": 13.7, "Kr–C": 10.9, "Molière": 15.2}, "of_the_methods_but_Hartree–Fock": {"spread_in_%_of_r²SCAN's_distance": 2.1, "against_ZBL": "all stop the atoms closer together"}}, {"energy_eV": 30, "distance_Å": {"r²SCAN": 1.281, "LDA": 1.265, "PBE0": 1.281, "ωB97M-V": 1.279, "Hartree–Fock": 1.31, "MP2": 1.278, "CCSD(T)": 1.283, "ZBL": 1.348, "Kr–C": 1.34, "Molière": 1.417}, "formulas'_errors_in_%_of_r²SCAN's_distance": {"ZBL": 5.2, "Kr–C": 4.6, "Molière": 10.6}, "of_the_methods_but_Hartree–Fock": {"spread_in_%_of_r²SCAN's_distance": 1.4, "against_ZBL": "all stop the atoms closer together"}}, {"energy_eV": 100, "distance_Å": {"r²SCAN": 1.022, "LDA": 1.014, "PBE0": 1.021, "ωB97M-V": 1.021, "Hartree–Fock": 1.034, "MP2": 1.02, "CCSD(T)": 1.022, "ZBL": 1.019, "Kr–C": 1.022, "Molière": 1.102}, "formulas'_errors_in_%_of_r²SCAN's_distance": {"ZBL": -0.3, "Kr–C": 0.0, "Molière": 7.8}, "of_the_methods_but_Hartree–Fock": {"spread_in_%_of_r²SCAN's_distance": 0.8, "against_ZBL": "they disagree on the sign"}}, {"energy_eV": 300, "distance_Å": {"r²SCAN": 0.771, "LDA": 0.768, "PBE0": 0.771, "ωB97M-V": 0.771, "Hartree–Fock": 0.776, "MP2": 0.771, "CCSD(T)": 0.771, "ZBL": 0.76, "Kr–C": 0.764, "Molière": 0.832}, "formulas'_errors_in_%_of_r²SCAN's_distance": {"ZBL": -1.5, "Kr–C": -0.9, "Molière": 7.9}, "of_the_methods_but_Hartree–Fock": {"spread_in_%_of_r²SCAN's_distance": 0.5, "against_ZBL": "all stop the atoms farther apart"}}, {"energy_eV": 1000, "distance_Å": {"r²SCAN": 0.527, "LDA": 0.525, "PBE0": 0.526, "ωB97M-V": 0.527, "Hartree–Fock": 0.528, "MP2": 0.526, "CCSD(T)": 0.527, "ZBL": 0.523, "Kr–C": 0.527, "Molière": 0.565}, "formulas'_errors_in_%_of_r²SCAN's_distance": {"ZBL": -0.7, "Kr–C": 0.1, "Molière": 7.4}, "of_the_methods_but_Hartree–Fock": {"spread_in_%_of_r²SCAN's_distance": 0.2, "against_ZBL": "all stop the atoms farther apart"}}, {"energy_eV": 3000, "distance_Å": {"r²SCAN": 0.3549, "LDA": 0.3542, "PBE0": 0.3548, "ωB97M-V": 0.3549, "Hartree–Fock": 0.3553, "MP2": 0.3549, "CCSD(T)": 0.355, "ZBL": 0.3517, "Kr–C": 0.3539, "Molière": 0.3636}, "formulas'_errors_in_%_of_r²SCAN's_distance": {"ZBL": -0.9, "Kr–C": -0.3, "Molière": 2.5}, "of_the_methods_but_Hartree–Fock": {"spread_in_%_of_r²SCAN's_distance": 0.2, "against_ZBL": "all stop the atoms farther apart"}}]}, "momentum_transfer_cross_section": {"about": "The classical scattering integral of 1 − cos θ over the impact area, at that energy in the centre-of-mass frame, by our own quadrature. A calculated curve counts only where it's positive, so the pair's attraction is left out. The nuclear stopping is the energy that the moving atom loses to one at rest, integrated over the impact area, and so is that area times half its loss in a head-on collision. It's for the elements' mean masses, and leaves out electronic stopping.", "values": [{"energy_eV": 100, "area_Å²": {"r²SCAN": 3.84, "LDA": 3.77, "PBE0": 3.84, "ωB97M-V": 3.83, "Hartree–Fock": 3.92, "MP2": 3.83, "CCSD(T)": 3.85, "ZBL": 3.88, "Kr–C": 3.9, "Molière": 4.47}, "formulas'_errors_in_%_of_r²SCAN's_area": {"ZBL": 1.0, "Kr–C": 1.5, "Molière": 16.5}, "nuclear_stopping": {"P on Nb": {"energy_in_the_laboratory_eV": 133, "eV_Å²": {"r²SCAN": 192.0, "ZBL": 194.0}}, "Nb on P": {"energy_in_the_laboratory_eV": 400, "eV_Å²": {"r²SCAN": 576.0, "ZBL": 582.0}}}}, {"energy_eV": 300, "area_Å²": {"r²SCAN": 2.32, "LDA": 2.3, "PBE0": 2.32, "ωB97M-V": 2.32, "Hartree–Fock": 2.35, "MP2": 2.32, "CCSD(T)": 2.32, "ZBL": 2.23, "Kr–C": 2.25, "Molière": 2.66}, "formulas'_errors_in_%_of_r²SCAN's_area": {"ZBL": -4.0, "Kr–C": -2.9, "Molière": 14.7}, "nuclear_stopping": {"P on Nb": {"energy_in_the_laboratory_eV": 400, "eV_Å²": {"r²SCAN": 348.0, "ZBL": 335.0}}, "Nb on P": {"energy_in_the_laboratory_eV": 1200, "eV_Å²": {"r²SCAN": 1050.0, "ZBL": 1000.0}}}}, {"energy_eV": 1000, "area_Å²": {"r²SCAN": 1.13, "LDA": 1.12, "PBE0": 1.13, "ωB97M-V": 1.13, "Hartree–Fock": 1.14, "MP2": 1.13, "CCSD(T)": 1.13, "ZBL": 1.11, "Kr–C": 1.12, "Molière": 1.32}, "formulas'_errors_in_%_of_r²SCAN's_area": {"ZBL": -2.1, "Kr–C": -0.6, "Molière": 16.8}, "nuclear_stopping": {"P on Nb": {"energy_in_the_laboratory_eV": 1333, "eV_Å²": {"r²SCAN": 565.0, "ZBL": 553.0}}, "Nb on P": {"energy_in_the_laboratory_eV": 4000, "eV_Å²": {"r²SCAN": 1690.0, "ZBL": 1660.0}}}}, {"energy_eV": 3000, "area_Å²": {"r²SCAN": 0.541, "LDA": 0.539, "PBE0": 0.541, "ωB97M-V": 0.541, "Hartree–Fock": 0.543, "MP2": 0.541, "CCSD(T)": 0.542, "ZBL": 0.526, "Kr–C": 0.535, "Molière": 0.591}, "formulas'_errors_in_%_of_r²SCAN's_area": {"ZBL": -2.8, "Kr–C": -1.2, "Molière": 9.2}, "nuclear_stopping": {"P on Nb": {"energy_in_the_laboratory_eV": 4000, "eV_Å²": {"r²SCAN": 812.0, "ZBL": 789.0}}, "Nb on P": {"energy_in_the_laboratory_eV": 11999, "eV_Å²": {"r²SCAN": 2440.0, "ZBL": 2370.0}}}}]}, "electronic_states": {"about": "In r²SCAN. The screening is the energy as a share of the bare nuclei's repulsion. The spin is the excess of electrons with one spin over those with the other, or 2S. Where S² is well over S(S + 1), the determinant mixes several spin states, and its spin needn't be the true ground state's. Other methods' spins are given where their lowest configuration's differs. A dipole is positive if the second atom's end is. The next configuration's energy is over the lowest's, and is given only where one that was run lies within 1 eV. It has to differ in its numbers of σ, π, δ or φ electrons, or of doubly filled orbitals.", "values": [{"distance_Å": 0.2, "screening": 0.253, "electrons": "24 σ, 24 π, 8 δ", "spin": 0, "S²": 0.0, "highest_filled_level_eV": -3.68, "dipole_D": -1.18, "spin_in_other_methods": {"Hartree–Fock": 2}, "next_configuration_eV": 0.06, "starts_tried": 10}, {"distance_Å": 0.25, "screening": 0.193, "electrons": "23 σ, 25 π, 8 δ", "spin": 2, "S²": 2.0, "highest_filled_level_eV": -3.22, "dipole_D": -0.23, "spin_in_other_methods": {"LDA": 0, "PBE0": 0, "ωB97M-V": 0, "MP2": 0, "CCSD(T)": 0}, "next_configuration_eV": 0.04, "starts_tried": 12}, {"distance_Å": 0.3, "screening": 0.152, "electrons": "23 σ, 25 π, 8 δ", "spin": 2, "S²": 2.0, "highest_filled_level_eV": -3.19, "dipole_D": -1.09, "spin_in_other_methods": {"LDA": 0, "PBE0": 0, "ωB97M-V": 0, "MP2": 0, "CCSD(T)": 0}, "next_configuration_eV": 0.09, "starts_tried": 12}, {"distance_Å": 0.35, "screening": 0.123, "electrons": "23 σ, 25 π, 8 δ", "spin": 2, "S²": 2.0, "highest_filled_level_eV": -3.13, "dipole_D": -1.68, "spin_in_other_methods": {"LDA": 0, "PBE0": 0, "ωB97M-V": 0, "MP2": 0, "CCSD(T)": 0}, "next_configuration_eV": 0.03, "starts_tried": 12}, {"distance_Å": 0.4, "screening": 0.101, "electrons": "24 σ, 24 π, 8 δ", "spin": 2, "S²": 2.0, "highest_filled_level_eV": -2.42, "dipole_D": -0.24, "spin_in_other_methods": {"LDA": 0, "PBE0": 0, "ωB97M-V": 0, "MP2": 0, "CCSD(T)": 0}, "next_configuration_eV": 0.02, "starts_tried": 9}, {"distance_Å": 0.45, "screening": 0.082, "electrons": "24 σ, 24 π, 8 δ", "spin": 0, "S²": 0.0, "highest_filled_level_eV": -4.92, "dipole_D": 3.27, "starts_tried": 6}, {"distance_Å": 0.5, "screening": 0.0662, "electrons": "24 σ, 24 π, 8 δ", "spin": 0, "S²": 0.0, "highest_filled_level_eV": -5.02, "dipole_D": 4.28, "starts_tried": 7}, {"distance_Å": 0.6, "screening": 0.0451, "electrons": "24 σ, 24 π, 8 δ", "spin": 0, "S²": 0.0, "highest_filled_level_eV": -4.71, "dipole_D": 4.75, "starts_tried": 7}, {"distance_Å": 0.7, "screening": 0.0325, "electrons": "24 σ, 24 π, 8 δ", "spin": 0, "S²": 0.0, "highest_filled_level_eV": -4.89, "dipole_D": 3.76, "starts_tried": 9}, {"distance_Å": 0.8, "screening": 0.0239, "electrons": "24 σ, 24 π, 8 δ", "spin": 0, "S²": 0.0, "highest_filled_level_eV": -5.31, "dipole_D": 2.48, "starts_tried": 12}, {"distance_Å": 0.9, "screening": 0.0175, "electrons": "24 σ, 24 π, 8 δ", "spin": 0, "S²": 0.0, "highest_filled_level_eV": -3.71, "dipole_D": 1.81, "starts_tried": 14}, {"distance_Å": 1.0, "screening": 0.0125, "electrons": "25 σ, 24 π, 7 δ", "spin": 2, "S²": 2.01, "highest_filled_level_eV": -3.6, "dipole_D": 1.19, "spin_in_other_methods": {"LDA": 0, "PBE0": 0, "ωB97M-V": 0, "MP2": 0, "CCSD(T)": 0}, "next_configuration_eV": 0.12, "starts_tried": 20}, {"distance_Å": 1.1, "screening": 0.0087, "electrons": "25 σ, 24 π, 7 δ", "spin": 2, "S²": 2.0, "highest_filled_level_eV": -2.94, "dipole_D": 1.68, "spin_in_other_methods": {"Hartree–Fock": 4}, "next_configuration_eV": 0.36, "starts_tried": 22}, {"distance_Å": 1.2, "screening": 0.00598, "electrons": "26 σ, 24 π, 6 δ", "spin": 0, "S²": 1.01, "highest_filled_level_eV": -3.61, "dipole_D": 1.61, "spin_in_other_methods": {"LDA": 2, "PBE0": 2, "ωB97M-V": 2, "Hartree–Fock": 4, "CCSD(T)": 2}, "next_configuration_eV": 0.18, "starts_tried": 42}, {"distance_Å": 1.3, "screening": 0.00402, "electrons": "26 σ, 24 π, 6 δ", "spin": 4, "S²": 6.01, "highest_filled_level_eV": -3.56, "dipole_D": -1.21, "spin_in_other_methods": {"LDA": 2, "ωB97M-V": 2, "MP2": 2}, "next_configuration_eV": 0.35, "starts_tried": 29}, {"distance_Å": 1.4, "screening": 0.00262, "electrons": "26 σ, 24 π, 6 δ", "spin": 4, "S²": 6.01, "highest_filled_level_eV": -3.97, "dipole_D": -0.19, "spin_in_other_methods": {"LDA": 2, "ωB97M-V": 2}, "next_configuration_eV": 0.34, "starts_tried": 39}, {"distance_Å": 1.5, "screening": 0.00159, "electrons": "27 σ, 24 π, 5 δ", "spin": 2, "S²": 2.01, "highest_filled_level_eV": -3.97, "dipole_D": 0.7, "next_configuration_eV": 0.15, "starts_tried": 41}, {"distance_Å": 1.6, "screening": 0.000747, "electrons": "27 σ, 24 π, 5 δ", "spin": 2, "S²": 2.01, "highest_filled_level_eV": -4.23, "dipole_D": 1.53, "spin_in_other_methods": {"MP2": 0}, "next_configuration_eV": 0.24, "starts_tried": 33}, {"distance_Å": 1.8, "screening": -0.000313, "electrons": "27 σ, 24 π, 5 δ", "spin": 2, "S²": 2.02, "highest_filled_level_eV": -4.59, "dipole_D": 2.81, "spin_in_other_methods": {"MP2": 0}, "next_configuration_eV": 0.24, "starts_tried": 37}, {"distance_Å": 2.0, "screening": -0.000798, "electrons": "27 σ, 24 π, 5 δ", "spin": 2, "S²": 2.06, "highest_filled_level_eV": -4.85, "dipole_D": 3.72, "spin_in_other_methods": {"MP2": 0}, "next_configuration_eV": 0.27, "starts_tried": 40}]}, "convergence_with_the_basis": [{"distance_Å": 0.35, "r²SCAN_eV": {"double_zeta": 3124.1, "triple_zeta": 3101.2, "quadruple_zeta": 3098.4}, "triple_over_quadruple_in_%": 0.1}, {"distance_Å": 0.8, "r²SCAN_eV": {"double_zeta": 267.1, "triple_zeta": 265.0, "quadruple_zeta": 264.5}, "triple_over_quadruple_in_%": 0.2}, {"distance_Å": 1.3, "r²SCAN_eV": {"double_zeta": 27.81, "triple_zeta": 27.42, "quadruple_zeta": 27.31}, "triple_over_quadruple_in_%": 0.4}, {"distance_Å": 1.6, "r²SCAN_eV": {"double_zeta": 4.304, "triple_zeta": 4.137, "quadruple_zeta": 4.112}, "triple_over_quadruple_in_%": 0.6}], "against_VASP": {"about": "How close VASP's PAW files can come. These are other runs than those above: r²SCAN without spin and with Fermi smearing of 0.3 eV, for the pair and its atoms, so that both codes treat spin and occupations alike. The values are free energies. VASP had its PBE-made files, a cubic box of 11 Å and the stated cutoff. Its error is against PySCF with all electrons, and includes those of its frozen cores, its overlapping spheres, its cutoff and its box, and that of PySCF's basis. The box's reached 3.5% in tests with Cs, at 3 eV. VASP's error is given as a percentage only where the all-electron repulsion is over 3 eV. A null is a run that didn't converge or finish, as VASP's may not where its spheres overlap far.", "values": [{"distance_Å": 0.8, "all_electrons_eV": 261.9, "VASP_eV": {"P and Nb_pv at 400 eV": 152.7, "P and Nb_sv at 400 eV": 203.6, "P_h and Nb_sv_GW at 900 eV": 229.6}, "error_in_%": {"P and Nb_pv at 400 eV": -41.7, "P and Nb_sv at 400 eV": -22.2, "P_h and Nb_sv_GW at 900 eV": -12.3}}, {"distance_Å": 0.9, "all_electrons_eV": 168.8, "VASP_eV": {"P and Nb_pv at 400 eV": 103.4, "P and Nb_sv at 400 eV": 136.8, "P_h and Nb_sv_GW at 900 eV": 159.8}, "error_in_%": {"P and Nb_pv at 400 eV": -38.7, "P and Nb_sv at 400 eV": -19.0, "P_h and Nb_sv_GW at 900 eV": -5.3}}, {"distance_Å": 1.0, "all_electrons_eV": 107.1, "VASP_eV": {"P and Nb_pv at 400 eV": 70.63, "P and Nb_sv at 400 eV": 90.2, "P_h and Nb_sv_GW at 900 eV": 103.5}, "error_in_%": {"P and Nb_pv at 400 eV": -34.1, "P and Nb_sv at 400 eV": -15.8, "P_h and Nb_sv_GW at 900 eV": -3.4}}, {"distance_Å": 1.1, "all_electrons_eV": 66.99, "VASP_eV": {"P and Nb_pv at 400 eV": 48.28, "P and Nb_sv at 400 eV": 58.17, "P_h and Nb_sv_GW at 900 eV": 65.33}, "error_in_%": {"P and Nb_pv at 400 eV": -27.9, "P and Nb_sv at 400 eV": -13.2, "P_h and Nb_sv_GW at 900 eV": -2.5}}, {"distance_Å": 1.2, "all_electrons_eV": 41.23, "VASP_eV": {"P and Nb_pv at 400 eV": 32.68, "P and Nb_sv at 400 eV": 36.57, "P_h and Nb_sv_GW at 900 eV": 40.42}, "error_in_%": {"P and Nb_pv at 400 eV": -20.7, "P and Nb_sv at 400 eV": -11.3, "P_h and Nb_sv_GW at 900 eV": -2.0}}, {"distance_Å": 1.3, "all_electrons_eV": 24.75, "VASP_eV": {"P and Nb_pv at 400 eV": 21.55, "P and Nb_sv at 400 eV": 22.3, "P_h and Nb_sv_GW at 900 eV": 24.36}, "error_in_%": {"P and Nb_pv at 400 eV": -12.9, "P and Nb_sv at 400 eV": -9.9, "P_h and Nb_sv_GW at 900 eV": -1.6}}, {"distance_Å": 1.4, "all_electrons_eV": 13.83, "VASP_eV": {"P and Nb_pv at 400 eV": 13.26, "P and Nb_sv at 400 eV": 12.68, "P_h and Nb_sv_GW at 900 eV": 13.66}, "error_in_%": {"P and Nb_pv at 400 eV": -4.1, "P and Nb_sv at 400 eV": -8.3, "P_h and Nb_sv_GW at 900 eV": -1.2}}, {"distance_Å": 1.5, "all_electrons_eV": 6.308, "VASP_eV": {"P and Nb_pv at 400 eV": 6.753, "P and Nb_sv at 400 eV": 5.839, "P_h and Nb_sv_GW at 900 eV": 6.237}, "error_in_%": {"P and Nb_pv at 400 eV": 7.1, "P and Nb_sv at 400 eV": -7.4, "P_h and Nb_sv_GW at 900 eV": -1.1}}, {"distance_Å": 1.6, "all_electrons_eV": 1.18, "VASP_eV": {"P and Nb_pv at 400 eV": 1.762, "P and Nb_sv at 400 eV": 0.985, "P_h and Nb_sv_GW at 900 eV": 1.143}}, {"distance_Å": 1.8, "all_electrons_eV": -4.346, "VASP_eV": {"P and Nb_pv at 400 eV": -4.068, "P and Nb_sv at 400 eV": -4.402, "P_h and Nb_sv_GW at 900 eV": -4.359}}, {"distance_Å": 2.0, "all_electrons_eV": -6.234, "VASP_eV": {"P and Nb_pv at 400 eV": -6.13, "P and Nb_sv at 400 eV": -6.257, "P_h and Nb_sv_GW at 900 eV": -6.24}}]}, "notes_on_the_results": {"doubts": ["At 1.2 Å a coupled-cluster amplitude is over 0.25, so one determinant describes the pair poorly, and MP2 and CCSD(T) are less sure there."]}, "run_times": ["a free atom's levels in PySCF, in r²SCAN and then Hartree–Fock, to choose its frozen core, 2 runs (1 atoms): 3 to 13 s each on 16 vCPUs (AMD EPYC).", "all-electron runs of a free atom in PySCF: a search of its configurations in r²SCAN, and then LDA, PBE0, ωB97M-V, Hartree–Fock, MP2 and CCSD(T), 2 runs (1 atoms): 10 to 364 s each on 16 vCPUs (AMD EPYC).", "all-electron runs of the pair at each distance in PySCF: a search of its configurations in r²SCAN, and then LDA, PBE0, ωB97M-V, Hartree–Fock, MP2 and CCSD(T) (2 atoms): 5,639 s on 32 vCPUs (AMD EPYC).", "a search of the pair's configurations, in all-electron Hartree–Fock in PySCF (2 atoms): 693 s on 16 vCPUs (AMD EPYC).", "all-electron runs of a free atom in PySCF, from each high-spin filling of its s and d orbitals: r²SCAN, LDA, PBE0, ωB97M-V, Hartree–Fock, MP2 and CCSD(T) (1 atoms): 454 s on 16 vCPUs (Intel Xeon).", "all-electron r²SCAN single points without spin in PySCF, of the pair and its atoms (2 atoms): 97 s on 16 vCPUs (AMD EPYC)."]}